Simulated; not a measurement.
{"property": "adsorption energy", "adsorbate": "O", "adsorbate_name": "oxygen atom", "adsorbate_formula": "O", "surface": "bare Re(0001)", "series": ["Adsorption of single atoms on bare Re(0001), changing the element", "Adsorption of OHx on bare Re(0001), changing the number of H", "Adsorption of O on the close-packed faces of bare metals, changing the metal"], "definition": "The energy of the slab with one adsorbate, less those of the relaxed clean slab and the free adsorbate, so that a negative one means binding. It has no zero-point, thermal or spin–orbit term.", "method": "Plane-wave PAW DFT, with a dipole correction and Gaussian smearing of 0.2 eV, extrapolated to none. r²SCAN+rVV10 relaxed the slabs at a cutoff of 570 eV with a shifted 2×2 mesh, and their energies are single points with a Γ-centred 3×3 mesh. rev-vdW-DF2, vdW-DF2 and RPBE each relaxed the lowest structure and its references again, with no search of its own (so a looser form may be lower in it) and with the slab scaled to its own lattice, at 510 eV (570 for vdW-DF2). The free adsorbate is in a box, at Γ with 0.01 eV of smearing. The DFT code's cutoffs are the middle of a smooth edge, and its single points have its search for lower electronic states. The slab's runs have no spin, and that with the adsorbate was tested for a magnetic state.", "slab": "The slab was cut from the bulk crystal, with 4 atomic layers. The lowest 2 are held at the bulk's places. Its cell has 64 Re, and one adsorbate on one side, which is 0.95 per nm².", "search": "The learned potential PET-MAD with D3 and another learned potential proposed poses from 128 starts and 8 further moves. DFT took a few steps in 3 trials, and went on to relax 2. The search didn't look for reactions with the surface or for sites beneath it, which may lie lower. Starts were put in contact, so a barrier may lie between the gas and a structure here.", "known_errors": "Against 21 measured energies of atoms, CH₃, CO and NO on late transition metals, most at a higher coverage than ours, r²SCAN+rVV10 failed our check. It missed them by 0.55 eV on average (23% of their mean), always binding too strongly, and changes between like cases by 0.14 eV (38%). The other methods' errors in the energies were 20% in rev-vdW-DF2, 8% in vdW-DF2 and 8% in RPBE. For CO and NO alone r²SCAN+rVV10's error was 51%, and it put CO on another site on 4 of 5 metals where it is measured on top. Against the RPA on its own structures, on Cu, Ru, Mo and TiN, r²SCAN+rVV10 bound molecules more strongly by 0.42 eV on average (44%, in 38 cases), and atoms and radicals by 0.45 eV (12%, in 17). rev-vdW-DF2 did so by 21% and 13%. In 70 random cases, two searches that were at least as thorough as this one differed by over 0.05 eV in five (by up to 1.2 eV, or about 50%), and in a sixth only one of them found a minimum with the molecule whole. So a lower structure is missed in a few per cent or more. In 25 cases, 1.3 to 2 times the area moved the energy by 0.02 eV on average (1%), and 0.19 at most. On ten metallic faces two more held layers moved CO's and O's energies by 0.06 eV on average (2%), and by 0.13 at most.", "adsorption_energy_eV": {"r²SCAN+rVV10": -6.74, "rev-vdW-DF2": -6.86, "vdW-DF2": -6.28, "RPBE": -6.18}, "agreement": "The 4 functionals agree on the sign. They span 0.68 eV, or 10% of r²SCAN+rVV10's value.", "the_same_from_half_of_O2_eV": {"r²SCAN+rVV10": -3.9, "rev-vdW-DF2": -3.77, "vdW-DF2": -3.58, "RPBE": -3.28}, "in_r²SCAN+rVV10": {"geometry": {"about": "A bond here is a distance within 0.4 Å of the sum of two covalent radii, or 0.3 Å with H.", "binding": "It is bonded to 3 Re of the surface, in a hollow with an atom of the next layer beneath it.", "bonds_to_the_surface": {"adsorbate O to surface Re": {"ang": [2.01, 2.01, 2.02], "bond_index_ICOBI": [0.52, 0.52, 0.52]}}, "height_of_its_lowest_O_over_the_outermost_Re_ang": 1.19, "largest_move_in_the_slab_but_for_H_ang": {"Re": 0.08}, "shortest_distance_to_its_periodic_images_ang": 11.01}, "parts_of_the_energy_eV": {"straining_the_slab": 0.18, "joining_the_two_in_those_shapes": -6.92}, "rVV10's_term_within_the_whole_eV": -0.13, "bader_charges_e": {"net_on_the_adsorbate's_atoms": -1.06, "at_its_closest_bonds_before_and_after": {"surface Re": [-0.08, 0.26]}}, "work_function_clean_and_covered_eV": [5.11, 5.12], "d_band_centre_of_the_clean_site_from_the_fermi_level_eV": {"Re": -0.39}, "moments_muB": {"free_adsorbate": 2.0, "clean_slab": 0.0, "slab_with_the_adsorbate": 0.0, "of_which_on_the_adsorbate_by_hirshfeld": 0.0}, "vibrations": {"about": "Harmonic and unscaled. The slab is fixed. Modes against the surface are rough, and those under 100 cm⁻¹ aren't listed.", "adsorbed_per_cm": [536, 418, 416], "change_of_zero_point_energy_on_adsorption_eV": 0.08}, "other_relaxed_structures": [{"binding": "It is bonded to 3 Re of the surface, in a hollow with no atom of the next layer beneath it.", "closest_bonds": ["adsorbate O to surface Re, 2.03 Å", "adsorbate O to surface Re, 2.03 Å"], "energy_from_the_same_zero_eV": -6.17}], "structure": {"about": "In Å, from the slab's nearest atom, with z along the outward normal.", "cell_ang": [[11.006, 0.0, 0.0], [-5.503, 9.532, 0.0], [0.0, 0.0, 24.0]], "adsorbate": ["O -0.01 -1.65 1.16"], "nearest_atoms_of_the_slab": ["Re 0.00 0.00 0.00", "Re -1.43 -2.47 0.00", "Re 1.43 -2.47 0.00", "Re -0.01 -1.65 -2.09", "Re -2.79 -0.04 -0.05", "Re 0.00 -4.87 -0.05", "Re 2.79 -0.04 -0.05", "Re 1.37 -4.03 -2.13", "Re 2.75 -1.64 -2.13", "Re -2.76 -1.64 -2.14"]}}, "as_the_other_functionals_relaxed_it": {"rev-vdW-DF2": {"lattice_longer_by_percent": 0.5, "bond_from_its_O_to_Re_ang": 2.02}, "vdW-DF2": {"lattice_longer_by_percent": 3.0, "bond_from_its_O_to_Re_ang": 2.07}, "RPBE": {"lattice_longer_by_percent": 1.2, "bond_from_its_O_to_Re_ang": 2.04}}, "orbital_levels_from_the_vacuum_eV": {"about": "An empty level within 1.2 eV of the vacuum is left out.", "r²SCAN+rVV10": {"free_adsorbate": {"highest_filled": -7.89, "lowest_empty": -5.43}}}, "runs_below": "They are those on the slab with its adsorbate, and any that ran out of memory. The references' had like inputs, and are left out with their warnings. The first steps were stopped after six on purpose, which the DFT code can call a failure.", "run_times": ["relaxations with a learned potential, and not DFT (65 atoms): 6 s on one shared H100.", "search for poses with the learned potential PET-MAD-S 1.6.0 and D3 (65 atoms): 216 s on 16 vCPUs (Intel Xeon).", "r²SCAN+rVV10 first steps from several poses in the DFT code (65 atoms): 370 s on 8 vCPUs (AMD EPYC).", "r²SCAN+rVV10 forces at displaced structures, for vibrations, in the DFT code (65 atoms): 738 s on 8 vCPUs (Intel Xeon).", "r²SCAN+rVV10 single point (65 atoms): 857 s on 16 vCPUs (AMD EPYC).", "r²SCAN+rVV10 single point (65 atoms): 338 s on 8 vCPUs (AMD EPYC).", "rev-vdW-DF2 relaxation (65 atoms): 80 s on 8 vCPUs (AMD EPYC).", "rev-vdW-DF2 single point (65 atoms): 59 s on 8 vCPUs (AMD EPYC).", "vdW-DF2 relaxation (65 atoms): 82 s on 8 vCPUs (AMD EPYC).", "vdW-DF2 single point (65 atoms): 292 s on 8 vCPUs (Intel Xeon).", "RPBE relaxation (65 atoms): 73 s on 8 vCPUs (AMD EPYC).", "RPBE single point (65 atoms): 123 s on 8 vCPUs (Intel Xeon)."]}